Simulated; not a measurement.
{"formula": "Cu2AuPS4", "space_group": "I-42m", "property": "electric field gradients and quadrupole couplings", "method": {"name": "r²SCAN", "program": "dft", "known_error": "These runs use's own PAW data, which differ from the ground state's."}, "notes": ["The gradients are for atoms at rest. Vzz is the tensor's principal value of largest size. A coupling is the size of eQVzz/h, for the isotope's tabulated quadrupole moment Q (Stone, IAEA, INDC(NDS)-0833, 2021).", "Spin–orbit coupling is left out, which can move the gradients at and beside Au. In our tests it moved some heavy elements' by next to nothing, and Bi's in Bi₂Se₃ by over half.", "The remaining notes are on the crystal's structure and ground state.", "r²SCAN puts Cu's and Ag's filled d levels too high, so such a compound's gap is typically 0.6 to 1.1 eV too narrow, and can close."], "values": {"sites": {"Cu": {"Vzz_1e21_V_per_m2": -1.03, "asymmetry": 0.0, "isotope": "63Cu", "quadrupole_coupling_size_MHz": 5.49, "highest_NQR_line_MHz": 2.74}, "Au": {"Vzz_1e21_V_per_m2": 20.3, "asymmetry": 0.0, "Vzz_axis": "along c", "isotope": "197Au", "quadrupole_coupling_size_MHz": 269, "highest_NQR_line_MHz": 134}, "P": {"Vzz_1e21_V_per_m2": -0.079, "asymmetry": 0.0}, "S": {"Vzz_1e21_V_per_m2": 17.0, "asymmetry": 0.11, "isotope": "33S", "quadrupole_coupling_size_MHz": 28.6, "highest_NQR_line_MHz": 14.3}}}, "structure": {"cell": {"a": 5.42, "c": 9.953}, "sites": [["Cu", "4d", 0, 0.5, 0.25], ["Au", "2a", 0, 0, 0], ["P", "2b", 0, 0, 0.5], ["S", "8i", 0.2173, 0.2173, 0.3738]], "relaxed_in": "r²SCAN", "starting_structure": "a calculated one from the Alexandria database"}, "ground_state": {"method": "r²SCAN", "program": "dft", "energy_above_hull_meV_per_atom": 59, "magnetic_order": "none"}, "notes_on_the_results": {"notes": ["By Löwdin's projections in the DFT code, Au's d orbitals hold 9.79 electrons, and dxy + dx²−y² − (dxz + dyz)/2 − dz² is +0.03, with z along the axis of Vzz. These counts move charge from anions to cations, so they compare only between sites with like neighbours, and to about 0.03 electron. A positive imbalance makes Vzz more positive, but uneven p orbitals, which aren't counted, often outweigh it.", "The gradient at Au is less sure than the known error says. Those of linear gold(I) were 11 to 38% too small, and those of square-planar gold(III) up to 1.9 mm/s off, most of all where the measured one is near zero."]}, "run_times": {"this_property": ["r²SCAN single point with electric field gradients (8 atoms, 245 k-points): 11 s on 4 vCPUs (Intel Xeon).", "r²SCAN single point (8 atoms, 245 k-points): 11 s on 4 vCPUs (AMD EPYC).", "Together these used 88 vCPU-seconds."]}}